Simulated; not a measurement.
{"formula": "OsTe2", "space_group": "Pa-3", "property": "relaxed structure and ground state", "method": {"name": "r²SCAN", "program": "VASP 6.6.1", "in_general": "The crystal is relaxed with density functional theory in VASP, a plane-wave PAW code, using r²SCAN, a meta-GGA functional, with spin. DFT starts from a learned potential's guess (PET-MAD or PET-OMat) where that lies near the starting structure, and from the starting structure too where the guess goes far. A few collinear magnetic orders are tried wherever a moment survives, and the relaxation keeps the starting symmetry unless such an order lowers it. All this is at 0 K, for perfectly ordered crystals, without zero-point energy, spin–orbit coupling, a Hubbard U or long-range dispersion forces. VASP gives the energies, forces and stresses, and our own optimiser moves the atoms and the cell, with the stress corrected for the finite cutoff."}, "structure": {"cell": {"a": 6.437}, "sites": [["Os", "4a", 0, 0, 0], ["Te", "8c", 0.3728, 0.3728, 0.3728]], "relaxed_in": "r²SCAN", "starting_structure": "a measured one from the Crystallography Open Database", "before_relaxation": {"space_group": "Pa-3", "cell": {"a": 6.397}, "sites": [["Os", "4a", 0, 0, 0], ["Te", "8c", 0.3729, 0.3729, 0.3729]]}}, "values": {"volume_Å3_per_atom": 22.23, "density_g_per_cm3": 11.09, "formation_energy_eV_per_atom": -0.142, "cohesive_energy_eV_per_atom": 4.33, "band_gap_eV": 0.0, "magnetic_order": "none"}, "measured": ["Measured at an unlisted temperature: a = 6.397 Å (Stingl et al., Zeitschrift für Kristallographie 202, 163, 1992; COD 8104490). The relaxed volume is 1.9% larger. In the measured cell, the relaxed fractional coordinates put every atom within 0.01 Å of its measured place."], "notes_on_the_results": {"notes": ["Relaxed OsTe₂: space group Pa-3, 12 atoms in the primitive cell, 22.23 Å³ per atom, 11.09 g/cm³", "Neighbours: Os has 6 Te at 2.66 Å [OsTe₆ octahedron, angles 85 to 95°]. Te has 3 Os at 2.66 Å and 1 Te at 2.84 Å.", "Formation energy: −0.142 eV per atom, from hcp Os (space group P6_3/mmc) and trigonal Te (space group P3_121).", "Magnetism: no moments. No lower state came from starting with parallel spins.", "Band gap (r²SCAN): none, or under 0.05 eV, as the valence and conduction bands touch or nearly do. They are at most 0.03 eV apart, and the search goes no further. The density of states at the Fermi level, averaged over about 0.1 eV, is under 0.02 per eV per atom."]}, "run_times": {"this_calculation": ["VASP, r²SCAN single point, 4 runs (12 atoms): from 69 s (5×5×5 k-mesh, light settings) to 2.6 min (250 k-points) on 4 vCPUs (Intel Xeon), summing to 7.6 min.", "The learned potential PET-OMat, finite-difference Hessian to precondition DFT's relaxation (12 atoms): 7 s on 4 vCPUs (Intel Xeon).", "VASP, r²SCAN relaxation (12 atoms, 5×5×5 k-mesh, 2 steps): 55 s on 16 vCPUs (Intel Xeon).", "VASP, r²SCAN single point with band energies (12 atoms, 250 k-points, bands at 137 k-points): 3.5 min on 16 vCPUs (Intel Xeon).", "Together these used 1.7 vCPU-hours."]}}